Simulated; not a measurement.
{"material": "amorphous SiO₂/largely crystalline HfO₂ with an oxide layer of 75% Ge and 25% Be", "family": "dipole layers between amorphous silica and largely crystalline hafnia", "design": {"dopant": "Ge", "codopant": "Be", "share": 25}, "added_cations_1e14_per_cm2": {"Be": 1.81, "Ge": 5.44}, "method": "Learned potentials made this structure. NEP89 quenched the two films, and PET-MAD relaxed them, and then, with every mass set to 25 u, melted the middle of the stack at 5000 K, held it at 3200 K for 4.5 ps, cooled it to 1400 K in 9 ps and then to 100 K, and relaxed it. r²SCAN at 500 eV (PAW, Γ point, dipole correction) then relaxed it for up to 12 steps, towards 0.12 eV/Å. Atoms tagged 0 stayed where the potentials put them, and those tagged 2 moved as one body. The undoped stacks' and crystalline oxides' values were calculated beforehand in the DFT code, with the same PAW files. A threshold shift is the vacuum step of a blank, which is the same stack with a layer of HfO₂, less this stack's.", "check_against_measurements": "This method missed its check: for six elements, differences between mean shifts were 0.32 V off, where 0.25 was allowed and predicting no change gives 0.44. That supports a large change's direction, and not its size. The other quantities are unchecked. No measured shift was compared for Be. No measured shift was compared for Ge.", "limits": "There is no silicon channel, gate metal or fixed charge, and the layer was put at the interface by hand. The potentials have no explicit long-range electrostatics. PET-MAD's energies favour large dipoles more than r²SCAN's do, so it probably exaggerates differences between layers. The slab's free faces can set its gap. The melt's height is fixed by an assumed volume for each oxide, which the added thickness mostly repeats.", "note": "This is one small glass. Its step scatters from glass to glass by 0.6 to 1.2 V, depending on the layer, so only the mean of many is a prediction. A state's shares are as the DFT code divides it among the atoms, and another division would give other shares.", "zero_of_the_shifts": "The blank only adds HfO₂ to HfO₂, which should shift nothing, yet its vacuum step lies 0.26 ± 0.05 V from that of the stack with no layer, for an unknown cause. So the zero of these shifts is unsure by about that much, and those from the blank were mostly more negative than the measured ones. This layer's mean shift is negative from the blank and positive from the stack with no layer, so the calculation doesn't show which way it moves a threshold.", "threshold_shift_of_all_cells_V": {"mean": -0.013, "standard_error": 0.083, "cells": 125, "mean_from_the_stack_with_no_layer": 0.26}, "r2SCAN": {"vacuum_step_hafnia_less_silica_eV": -2.932, "slab_gap_eV": 3.118, "highest_filled_state_shares": {"O": 0.95, "Si": 0.03, "Hf": 0.0, "Ge": 0.0, "Be": 0.02}, "lowest_empty_state_shares": {"O": 0.4, "Si": 0.0, "Hf": 0.59, "Ge": 0.01, "Be": 0.0}, "threshold_shift_V": 1.324, "largest_force_left_eV_per_angstrom": 0.066, "dopants": {"Be": {"effective_coordination_number": 2.87, "oxygen_bond_angstrom": 1.547, "share_of_its_oxygens_on_Si": 0.5, "share_of_its_oxygens_on_Hf": 0.17}, "Ge": {"effective_coordination_number": 3.94, "oxygen_bond_angstrom": 1.752, "share_of_its_oxygens_on_Si": 0.32, "share_of_its_oxygens_on_Hf": 0.37}}, "Si_O_Si_bridges": 43, "oxygens_on_one_Si": 10, "O_O_bonds": 0}, "structure_from_the_learned_potentials": {"cell_angstrom": [10.5, 10.5, 29.0], "elements": "O O O Si O Si O Si O O O Si Si O Si O Si O O Si O O O Si Si O O O Si Si O Si O Si O Si O Si O Si O O Si O Si O O O O Si O O O O O O O O O O Si O Si O Si O O O O O Si O Hf Hf O Hf O O O O O O Hf O Hf Hf O Hf O Hf O O O O O Hf Hf Hf O O Hf O Hf O O O O Hf Hf O O O Hf O O O Hf O O Hf O O O Hf O O O O O O Hf O Hf O O O Hf O O Hf O O Hf O O O O O O Ge O Ge Be O O Be O O Ge O O Ge Ge O O Ge", "tags": "1110100110100011111010010000001110010101011001001011010100111100100011102221121221221211112211121112121211212121221211222122212121112122121212211111111111111111111111", "positions_angstrom": [[2.525, 5.921, 10.116], [4.686, 2.554, 11.43], [4.449, 0.424, 9.922], [3.048, 6.274, 8.619], [5.917, 5.992, 10.065], [3.704, 4.766, 6.153], [3.866, 1.414, 7.664], [4.59, 0.941, 11.439], [1.543, 9.18, 12.933], [5.513, 8.206, 5.539], [8.187, 6.589, 11.301], [8.765, 9.824, 6.471], [5.03, 0.634, 8.48], [2.208, 0.648, 5.715], [2.654, 9.308, 11.738], [5.847, 0.133, 12.033], [5.65, 7.317, 9.181], [7.942, 9.897, 10.916], [8.983, 1.782, 9.794], [8.962, 6.721, 6.663], [4.83, 9.145, 14.534], [8.94, 5.704, 7.942], [10.147, 10.12, 5.627], [2.944, 6.297, 11.63], [7.987, 1.631, 8.458], [7.657, 6.452, 5.692], [0.04, 3.918, 9.099], [5.44, 9.821, 7.589], [5.764, 9.775, 5.982], [8.961, 4.293, 8.739], [3.333, 0.228, 12.174], [6.579, 9.292, 11.447], [1.091, 1.394, 9.321], [3.611, 1.467, 6.063], [2.461, 5.691, 5.55], [9.439, 4.856, 14.338], [8.666, 0.412, 7.661], [10.206, 2.235, 12.85], [1.766, 6.825, 7.797], [1.04, 10.253, 9.325], [6.324, 6.992, 7.736], [7.997, 4.352, 10.008], [5.009, 3.914, 12.293], [6.371, 1.542, 8.531], [6.106, 6.777, 6.13], [9.523, 0.808, 12.484], [8.414, 3.063, 7.809], [5.112, 5.533, 5.727], [2.201, 9.492, 10.19], [1.471, 6.856, 6.188], [5.995, 8.587, 10.115], [10.29, 9.848, 10.253], [4.819, 0.511, 5.387], [4.804, 3.375, 13.793], [8.879, 8.308, 7.067], [6.498, 4.485, 12.066], [3.632, 4.993, 7.774], [3.628, 3.132, 5.741], [3.452, 7.865, 11.765], [0.333, 2.781, 11.456], [9.389, 9.917, 11.61], [6.621, 8.26, 12.721], [1.202, 9.896, 6.133], [1.726, 8.403, 5.654], [7.199, 5.424, 10.917], [1.096, 9.805, 7.738], [4.09, 7.516, 8.817], [7.354, 10.024, 5.655], [8.392, 4.897, 15.637], [3.994, 5.156, 12.064], [10.499, 2.458, 9.903], [10.402, 6.494, 5.921], [4.143, 9.391, 23.179], [9.4, 9.386, 23.191], [5.29, 0.638, 23.613], [2.714, 9.364, 19.352], [4.105, 0.377, 19.173], [0.364, 2.386, 21.795], [1.737, 0.565, 20.034], [5.616, 5.89, 21.794], [5.286, 4.141, 23.608], [4.148, 8.748, 17.306], [4.139, 5.887, 23.179], [8.146, 2.386, 21.608], [5.798, 0.9, 18.222], [1.481, 0.638, 22.077], [7.119, 4.318, 19.861], [0.407, 7.509, 17.699], [7.216, 2.417, 17.951], [8.465, 5.915, 19.464], [0.367, 9.388, 21.796], [8.141, 5.89, 21.608], [2.044, 4.151, 19.833], [9.713, 3.855, 19.516], [4.751, 2.774, 18.765], [1.476, 7.637, 22.073], [5.983, 4.162, 18.042], [2.939, 2.135, 19.488], [6.991, 7.543, 19.939], [2.85, 0.643, 23.552], [1.227, 1.799, 15.866], [0.043, 7.632, 23.606], [2.956, 6.036, 19.49], [5.286, 7.638, 23.61], [9.259, 7.846, 16.313], [6.945, 0.719, 20.018], [8.104, 0.638, 23.57], [5.596, 7.654, 18.331], [4.141, 2.387, 23.181], [4.154, 7.846, 19.679], [2.889, 5.884, 21.59], [10.441, 10.088, 15.367], [1.477, 4.136, 22.074], [2.895, 9.399, 21.592], [5.321, 4.238, 16.252], [5.621, 9.391, 21.8], [8.472, 2.259, 19.526], [10.314, 2.954, 16.616], [2.846, 4.139, 23.547], [9.398, 2.384, 23.191], [0.361, 5.885, 21.791], [1.392, 7.635, 15.313], [8.101, 7.638, 23.565], [6.731, 4.138, 22.09], [0.043, 4.135, 23.609], [1.783, 2.331, 17.957], [2.894, 2.386, 21.59], [7.196, 6.141, 17.767], [2.847, 7.64, 23.542], [9.356, 0.551, 19.121], [8.248, 9.463, 19.515], [1.619, 7.556, 19.907], [9.395, 5.884, 23.19], [6.736, 9.45, 18.129], [8.1, 4.137, 23.564], [8.15, 9.396, 21.609], [0.578, 4.093, 18.036], [0.047, 0.635, 23.611], [9.459, 7.873, 19.167], [6.736, 0.639, 22.094], [2.753, 2.984, 15.668], [5.62, 2.388, 21.801], [6.731, 7.639, 22.091], [0.486, 4.995, 14.963], [6.564, 7.275, 15.54], [4.726, 5.708, 18.558], [9.136, 6.285, 13.698], [1.422, 9.17, 17.862], [0.822, 1.943, 13.972], [6.517, 8.677, 14.408], [1.769, 5.903, 17.818], [1.294, 9.288, 14.63], [8.94, 7.203, 12.463], [9.494, 8.641, 12.575], [7.755, 9.712, 14.971], [9.106, 9.262, 15.43], [1.665, 6.204, 12.659], [3.299, 5.651, 14.93], [1.704, 6.099, 14.397], [2.504, 10.371, 15.448], [9.302, 3.478, 13.485], [4.003, 4.049, 15.161], [4.147, 9.871, 15.94], [5.011, 0.783, 16.421], [9.755, 5.721, 17.901], [8.041, 6.523, 16.144]]}, "structure_after_r2SCAN": {"cell_angstrom": [10.5, 10.5, 29.0], "elements": "O O O Si O Si O Si O O O Si Si O Si O Si O O Si O O O Si Si O O O Si Si O Si O Si O Si O Si O Si O O Si O Si O O O O Si O O O O O O O O O O Si O Si O Si O O O O O Si O Hf Hf O Hf O O O O O O Hf O Hf Hf O Hf O Hf O O O O O Hf Hf Hf O O Hf O Hf O O O O Hf Hf O O O Hf O O O Hf O O Hf O O O Hf O O O O O O Hf O Hf O O O Hf O O Hf O O Hf O O O O O O Ge O Ge Be O O Be O O Ge O O Ge Ge O O Ge", "tags": "1110100110100011111010010000001110010101011001001011010100111100100011102221121221221211112211121112121211212121221211222122212121112122121212211111111111111111111111", "positions_angstrom": [[2.527, 5.877, 10.105], [4.706, 2.472, 11.418], [4.464, 0.371, 9.92], [3.048, 6.274, 8.619], [5.893, 5.962, 10.06], [3.704, 4.766, 6.153], [3.866, 1.414, 7.664], [4.618, 0.859, 11.44], [1.537, 9.105, 12.896], [5.513, 8.206, 5.539], [8.167, 6.529, 11.3], [8.765, 9.824, 6.471], [5.03, 0.634, 8.48], [2.208, 0.648, 5.715], [2.677, 9.232, 11.724], [5.884, 0.06, 12.032], [5.646, 7.292, 9.172], [7.983, 9.76, 10.967], [8.974, 1.765, 9.803], [8.962, 6.721, 6.663], [4.73, 8.847, 14.518], [8.94, 5.704, 7.942], [10.147, 10.12, 5.627], [2.948, 6.219, 11.618], [7.987, 1.631, 8.458], [7.657, 6.452, 5.692], [0.04, 3.918, 9.099], [5.44, 9.821, 7.589], [5.764, 9.775, 5.982], [8.961, 4.293, 8.739], [3.38, 0.127, 12.196], [6.589, 9.204, 11.452], [1.07, 1.345, 9.349], [3.611, 1.467, 6.063], [2.461, 5.691, 5.55], [9.427, 4.649, 14.301], [8.666, 0.412, 7.661], [10.238, 2.081, 12.824], [1.766, 6.825, 7.797], [1.042, 10.206, 9.324], [6.324, 6.992, 7.736], [7.986, 4.319, 9.999], [5.009, 3.834, 12.27], [6.371, 1.542, 8.531], [6.106, 6.777, 6.13], [9.601, 0.639, 12.474], [8.414, 3.063, 7.809], [5.112, 5.533, 5.727], [2.22, 9.463, 10.189], [1.471, 6.856, 6.188], [6.0, 8.554, 10.105], [10.306, 9.717, 10.235], [4.819, 0.511, 5.387], [4.812, 3.266, 13.764], [8.879, 8.308, 7.067], [6.485, 4.437, 12.058], [3.632, 4.993, 7.774], [3.628, 3.132, 5.741], [3.457, 7.781, 11.766], [0.329, 2.717, 11.458], [9.443, 9.748, 11.613], [6.574, 8.133, 12.696], [1.202, 9.896, 6.133], [1.726, 8.403, 5.654], [7.171, 5.378, 10.899], [1.096, 9.805, 7.738], [4.09, 7.516, 8.817], [7.354, 10.024, 5.655], [8.387, 4.659, 15.601], [3.974, 5.062, 12.069], [10.49, 2.438, 9.894], [10.402, 6.494, 5.921], [4.166, 9.084, 23.146], [9.423, 9.08, 23.158], [5.312, 0.331, 23.58], [2.699, 9.061, 19.309], [4.084, 0.081, 19.138], [0.386, 2.079, 21.762], [1.732, 0.261, 20.002], [5.638, 5.583, 21.761], [5.309, 3.834, 23.576], [4.094, 8.451, 17.296], [4.162, 5.581, 23.146], [8.168, 2.08, 21.575], [5.77, 0.598, 18.179], [1.504, 0.331, 22.044], [7.123, 4.01, 19.828], [0.377, 7.215, 17.633], [7.188, 2.107, 17.904], [8.449, 5.636, 19.42], [0.389, 9.081, 21.763], [8.164, 5.583, 21.575], [2.037, 3.853, 19.815], [9.714, 3.514, 19.476], [4.734, 2.475, 18.722], [1.498, 7.33, 22.04], [5.971, 3.857, 18.009], [2.93, 1.835, 19.45], [6.977, 7.244, 19.913], [2.872, 0.336, 23.519], [1.247, 1.57, 15.813], [0.066, 7.326, 23.574], [2.944, 5.739, 19.45], [5.308, 7.332, 23.577], [9.195, 7.586, 16.294], [6.93, 0.421, 19.988], [8.127, 0.332, 23.537], [5.569, 7.356, 18.301], [4.163, 2.081, 23.148], [4.141, 7.545, 19.653], [2.911, 5.578, 21.557], [10.354, 9.849, 15.333], [1.5, 3.829, 22.041], [2.917, 9.092, 21.558], [5.295, 4.03, 16.242], [5.644, 9.084, 21.767], [8.446, 1.96, 19.471], [10.319, 2.7, 16.582], [2.869, 3.833, 23.514], [9.42, 2.077, 23.158], [0.384, 5.578, 21.758], [1.334, 7.427, 15.272], [8.123, 7.332, 23.532], [6.754, 3.832, 22.057], [0.065, 3.828, 23.576], [1.785, 2.036, 17.92], [2.916, 2.079, 21.558], [7.185, 5.87, 17.72], [2.869, 7.333, 23.509], [9.329, 0.248, 19.086], [8.224, 9.166, 19.473], [1.621, 7.258, 19.903], [9.418, 5.578, 23.157], [6.697, 9.149, 18.111], [8.122, 3.831, 23.531], [8.172, 9.089, 21.576], [0.579, 3.802, 18.007], [0.07, 0.328, 23.578], [9.437, 7.584, 19.131], [6.758, 0.333, 22.061], [2.776, 2.769, 15.676], [5.643, 2.082, 21.768], [6.753, 7.332, 22.058], [0.477, 4.778, 14.919], [6.492, 6.997, 15.471], [4.731, 5.398, 18.581], [9.119, 6.089, 13.682], [1.384, 8.859, 17.847], [0.874, 1.783, 13.933], [6.437, 8.448, 14.391], [1.764, 5.625, 17.787], [1.201, 9.075, 14.573], [8.972, 7.048, 12.461], [9.543, 8.475, 12.599], [7.653, 9.465, 15.034], [9.032, 9.019, 15.421], [1.66, 6.097, 12.642], [3.255, 5.462, 14.961], [1.683, 5.902, 14.363], [2.423, 10.112, 15.462], [9.285, 3.26, 13.485], [3.982, 3.868, 15.136], [4.06, 9.575, 15.927], [4.948, 0.473, 16.408], [9.754, 5.428, 17.906], [7.975, 6.276, 16.072]]}, "run_times": ["melt and quench of 2 cells with the learned potential PET-MAD, 64 runs (166 atoms): 2,776 to 7,722 s each on 4 vCPUs (AMD EPYC, Intel Xeon).", "r²SCAN relaxation, 128 runs (166 atoms): 108 to 814 s each on 16 vCPUs (AMD EPYC, Intel Xeon).", "HSE06 single point, 4 runs (166 atoms): 473 to 689 s each on 16 vCPUs (AMD EPYC)."]}